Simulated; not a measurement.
{"formula": "Ba2Au5In3", "space_group": "Ibam", "property": "plasma frequency and Fermi velocity", "method": {"name": "r²SCAN", "program": "The DFT code and BoltzTraP2 26.3.1", "known_error": "In our tests on 28 metals, its plasma frequencies missed the measured ones by 13% in the median and were mostly too high, most of all in the magnets Fe and FeSn, at 1.7 and 2.6 times the measured."}, "notes": ["BoltzTraP2 interpolated the bands from 4017 irreducible k-points. The sums over the Fermi surface are at 300 K, without spin–orbit coupling. The plasma frequency is Drude's, unscreened. All electrons are taken to have one mean free path λ, which isn't calculated. Correlations that make electrons heavier are left out."], "structure": {"cell": {"a": 11.172, "b": 13.324, "c": 6.943}, "sites": [["Ba", "8j", 0.2298, 0.1303, 0], ["Au", "4a", 0, 0, 0.25], ["Au", "8g", 0, 0.2822, 0.25], ["Au", "8j", 0.1582, 0.3934, 0], ["In", "4b", 0.5, 0, 0.25], ["In", "8j", 0.0997, 0.8594, 0]], "relaxed_in": "r²SCAN", "starting_structure": "a calculated one from the Alexandria database"}, "values": {"plasma_frequency_eV": 3.49, "rms_fermi_velocity_1e5_m_per_s": 5.47, "resistivity_times_mean_free_path_1e-16_ohm_m2": 23.8, "lowest_plasma_frequency_eV": 3.22, "highest_plasma_frequency_eV": 3.66, "resistivity_times_mean_free_path_along_best_axis_1e-16_ohm_m2": 20.8, "resistivity_times_mean_free_path_along_worst_axis_1e-16_ohm_m2": 28.3}, "ground_state": {"method": "r²SCAN", "program": "dft", "energy_above_hull_meV_per_atom": 24, "magnetic_order": "none"}, "notes_on_the_results": {"notes": ["The plasma frequency is 3.66 eV along c, 3.56 along b and 3.22 along a, with a root mean square of 3.49. On their own k-mesh, these sums have 0.40 states per eV and atom at the Fermi level.", "The resistivity times λ is 20.8 × 10⁻¹⁶ Ω m² along c, 23.2 along b and 28.3 along a, with a harmonic mean of 23.8."]}, "run_times": {"this_property": ["r²SCAN single point with band energies, 17 runs (20 atoms, 96 k-points): from 36 s (bands at 38 k-points) to 3.2 min (bands at 670 k-points) on 16 vCPUs, summing to 33 min.", "BoltzTraP2, band interpolation and Boltzmann transport, 5 runs (20 atoms, 9 bands): from 4 s (38 irreducible k-points) to 13 s (1,408 irreducible k-points) on 4 vCPUs (AMD EPYC), summing to 33 s.", "BoltzTraP2, band interpolation and Boltzmann transport (20 atoms, 9 bands, 4,017 irreducible k-points): 67 s on 32 vCPUs (AMD EPYC).", "Together these used 9.5 vCPU-hours."]}}